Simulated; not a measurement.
{"formula": "Zn0.25Mg0.75GeO3", "space_group": "R-3", "property": "random alloy", "of": {"alloy": "Zn1-xMgxGeO3", "x": 0.75}, "method": {"name": "r²SCAN on a special quasirandom cell of 120 atoms, at 0 K and without the entropy of mixing; the gap is HSE06's without spin–orbit coupling, self-consistent on one k-point, plus what a dense mesh adds in the end members, and with degenerate band edges averaged", "program": "The DFT code, and icet 4.0 for the arrangement", "known_error": "In our tests on crystals other than halides to which it gave 4 to 6 eV, HSE06 missed 14 measured band gaps by 0.4 eV on average, nearly always too narrow, and 28 edges of absorption by as much, either way."}, "notes": ["In our tests two codes' mixing energies differed by up to 1.3 meV per atom, which here would be 0.03 eV in the interaction parameter.", "The distances are means over each shared site's 6 nearest atoms.", "The formation energy is relative to hcp Mg, hcp Zn, diamond Ge and O₂ molecules.", "Coordinates of k are in the reciprocal axes of the conventional cell."], "caution": "Some of these results are doubtful; see the notes after them.", "values": {"band_gap_eV": 5.38, "band_gap_with_spin_orbit_eV": 5.38, "gap_type": null, "bowing_at_this_x_eV": null, "end_members_gaps_in_this_structure_eV": {"ZnGeO3": 4.42, "MgGeO3": 5.94}, "mixing_energy_meV_per_atom": -0.8, "interaction_parameter_eV_per_shared_site": -0.021, "formation_energy_eV_per_atom": -2.197, "density_g_per_cm3": 5.29, "volume_Å3_per_atom": 9.74, "volume_above_vegards_law_percent": 0.0, "mean_nearest_neighbour_distances_Å": {"Zn–O": 2.14, "Mg–O": 2.1}}, "structure": {"cell": {"a": 4.948, "c": 13.783}, "sites": [[{"Zn": 0.25, "Mg": 0.75}, "6c", 0, 0, 0.1393], ["Ge", "6c", 0, 0, 0.3456], ["O", "18f", 0.0169, 0.3761, 0.923]], "relaxed_in": "r²SCAN", "starting_structure": "one between the relaxed ZnGeO3 and MgGeO3, both begun in the structure of ZnGeO3, which is a calculated one from the Materials Project"}, "ground_state": {"method": "r²SCAN", "program": "dft", "energy_above_hull_meV_per_atom": 13}, "notes_on_the_results": {"notes": ["The valence top has only 26% of its weight near k = (0.3, −0.13, 0.26), unlike an end member's, so the gap counts as neither direct nor indirect. It may be narrower in a larger cell.", "The bowing has no value, since a band edge is unlike the end members'. Taken as they stand, the gaps would give 0.95 eV.", "Among measured and predicted phases the hull is of MgGeO3 (C2/c), MgZnGeO4 (P4_122) and GeO2 (P4_2/mnm), and lies 14 meV per atom below the end members in this structure, from which the mixing energy is taken.", "The structure is the supercell's average, in ZnGeO3's symmetry, and the atoms lie up to 0.10 Å from its sites. A learned potential took the relaxation's first steps, and DFT finished it."]}, "run_times": {"this_property": ["r²SCAN single point, 2 runs (10 atoms): 12 s (98 k-points, spin-polarised) and 21 s (432 k-points) on 4 vCPUs (AMD EPYC).", "r²SCAN relaxation (10 atoms, 98 k-points, 6 steps): 7 s on 4 vCPUs (Intel Xeon 6975P-C).", "r²SCAN single point with band energies, 3 runs (10 atoms, 98 k-points): from 5 s (bands at 22 k-points) to 12 s (bands at 139 k-points) on 4 vCPUs (AMD EPYC), summing to 23 s.", "The learned potential PET-MAD, first guess at the structure, which DFT may not use (10 atoms): 19 s on 4 vCPUs (AMD EPYC).", "r²SCAN single point, 4 runs (10 atoms): from 5 s (96 k-points) to 6 s (432 k-points) on 4 vCPUs (AMD EPYC), summing to 22 s.", "r²SCAN relaxation (10 atoms, 100 k-points, 4 steps): 6 s on 4 vCPUs (AMD EPYC).", "r²SCAN relaxation (120 atoms, 2×2×2 k-mesh, 4 steps): 58 s on 16 vCPUs (AMD EPYC).", "r²SCAN single point with band energies, 4 runs (10 atoms): from 3 s (12 k-points, bands at 4 k-points) to 11 s (100 k-points, bands at 139 k-points) on 4 vCPUs (AMD EPYC), summing to 22 s.", "r²SCAN single point with band energies (120 atoms, 1 k-point, bands at 10 k-points): 40 s on 16 vCPUs (AMD EPYC).", "The learned potential PET-MAD, relaxations of the shaken end members, with the choice of their supercell (120 atoms): 38 s on 4 vCPUs (Intel Xeon).", "HSE06 single point with band energies, 4 runs (10 atoms, bands at 4 k-points): from 12 s to 16 s (both of those: 4×4×4 k-mesh) on 16 vCPUs (AMD EPYC), summing to 55 s.", "icet and the learned potential PET-MAD, search for a special quasirandom structure, and its relaxation to start DFT from (120 atoms): 33 s on 4 vCPUs (Intel Xeon).", "r²SCAN+SOC single point with band energies, 2 runs (10 atoms, 12 k-points, bands at 4 k-points): 6 s each on 4 vCPUs (AMD EPYC).", "HSE06 single point with unfolded bands (120 atoms, 1 k-point, bands at 4 k-points): 23 min on 16 vCPUs (AMD EPYC).", "Together these used 7.1 vCPU-hours.", "Its runs, timed or not, include those on its pure end members."]}}